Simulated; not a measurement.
{"formula": "Pr2SiO4Te", "space_group": "Pbcm", "property": "band gap under pressure", "method": {"name": "r²SCAN, from cells of slightly less and more volume with the shape and atoms relaxed, at 0 K", "program": "our DFT code", "known_error": "In our tests of r²SCAN on nine mostly stiff crystals without moments, the gap's dE/d ln V was on average 1.0 eV from the measured one and its dE/dP 7 meV per GPa, though a soft crystal's error per GPa can be many times that; none of those tests used our PAW files with 4f in the core."}, "notes": ["With 4f held in the core, the band edges are those of the other electrons, and the real crystal may have a 4f level between them.", "The slopes leave out spin–orbit coupling, which can change them.", "The remaining notes are on the crystal's structure and ground state.", "Pr is calculated as trivalent, with its 4f electrons held in the core, so their moment and levels are left out. Its PAW file is pslibrary's, regenerated with an added f projector that was set by agreement with VASP.", "Pr's filled 4f level can really lie above the anions' bands, and narrow the gap greatly.", "The gap in r²SCAN is usually too narrow, unless a real 4f level lies inside it.", "The ground state's values with spin–orbit coupling are our DFT code's without it, plus the changes that VASP finds in r²SCAN, since our DFT code can't add it with our PAW files that hold 4f electrons in the core."], "values": {"gap_slope_with_pressure_meV_per_GPa": 9.4, "gap_slope_with_log_volume_eV": -1.06, "least_direct_gap_slope_with_log_volume_eV": -1.06, "hydrostatic_bulk_modulus_GPa": 113}, "structure": {"cell": {"a": 6.373, "b": 7.293, "c": 11.302}, "sites": [["Pr", "4c", 0.1115, 0.25, 0], ["Pr", "4d", 0.3877, 0.5405, 0.25], ["Si", "4c", 0.6127, 0.25, 0], ["O", "8e", 0.234, 0.5794, 0.0356], ["O", "8e", 0.453, 0.2289, 0.614], ["Te", "4d", 0.0976, 0.9259, 0.25]], "relaxed_in": "r²SCAN", "starting_structure": "a measured one from the Crystallography Open Database"}, "ground_state": {"method": "r²SCAN", "program": "our DFT code", "energy_above_hull_meV_per_atom": 0, "band_gap_eV": 2.48, "band_gap_with_spin_orbit_eV": 2.41, "magnetic_order_without_4f_moments": "none"}, "notes_on_the_results": {"notes": ["With 2% less and more volume (steps of 0.02 in ln V), and the shape and atoms relaxed, the pressure changes by +2.37 and −2.15 GPa, which is a bulk modulus of 113 GPa. Each 1% of volume changes a by 0.25%, b by 0.38% and c by 0.37%.", "The r²SCAN gap changes by +20 meV when squeezed and by −23 meV when stretched, so dE/d ln V is −1.06 eV and dE/dP is 9.4 meV per GPa.", "The gap stays direct, so the least direct gap has nearly the same slope."]}, "run_times": {"this_property": ["Our DFT code, r²SCAN relaxation in a fixed cell, 6 runs (32 atoms, 90 k-points): from 26 s (3 steps) to 52 s (6 steps) on 16 vCPUs (AMD EPYC), summing to 3.7 min.", "Our DFT code, r²SCAN single point with band energies, 3 runs (32 atoms, 18 k-points, bands at 33 k-points): 15 to 20 s each on 16 vCPUs, summing to 53 s.", "Together these used 73 vCPU-minutes."]}}